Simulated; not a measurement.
{"formula": "Ca2Ga5Ge", "space_group": "Cmcm", "property": "optical response and colour of a metal", "method": {"name": "r²SCAN", "program": "dft", "known_error": "In our tests on 21 metals, its reflectance near 633 nm missed the measured one by 4 percentage points in the median, but by 19 to 28 in copper, TiN and AuAl₂, and in an earlier test by 38 in VN."}, "notes": ["The spectrum is that of independent particles, without local fields or spin–orbit coupling. The free electrons' damping isn't calculated, but taken as 0.1 eV. The transitions between bands are smeared by 0.1 eV, and their lifetimes, which would smooth peaks and dips, are left out.", "A reflectance is a flat surface's at normal incidence, and the colour is that of its mirror reflection in daylight. They and ε are means over polarisations. The film is free-standing and has that mean ε, and the sunlight is AM1.5G. The sphere is far smaller than the wavelength, and a value for a range is a mean over photon energy.", "The lowest plasmon is taken as the first energy at which ε₁ rises through zero with an ε₂ under 2, or under 5 if that zero is sharp. The strongest peak of energy loss can lie far higher. Over 8 eV ε₁ often grazes zero, so the plasmon can be many eV wide, and another zero could have counted. Its energy hasn't been tested against measurement."], "values": {"unscreened_plasma_energy_of_free_electrons_eV": 3.05, "least_unscreened_plasma_energy_over_polarisations_eV": 2.68, "polarisation_of_plasmon_and_onset": "along a", "lowest_plasmon_eV": 13.41, "interband_onset_eV": null, "reflectance_percent": {"450 nm": 61, "550 nm": 59, "633 nm": 58, "650 nm": 58}, "permittivity_at_633_nm": {"ε1": 3.5, "ε2": 30}, "interband_ε2": {"0.5 eV": 53, "0.75 eV": 36, "1 eV": 37, "1.25 eV": 29, "1.5 eV": 29, "2 eV": 29, "3 eV": 20, "5 eV": 5.6}, "colour_CIELAB": {"L*": 81, "a*": 0, "b*": -2, "C*": 2}, "sunlight_absorbed_by_an_opaque_piece_percent": 41, "daylight_through_a_10_nm_film_percent": 15, "width_of_hyperbolic_range_eV": 0.0, "absorption_of_a_small_sphere_in_water_um2_per_um3": {"400 to 700 nm": 10, "700 to 1350 nm": 4.3}, "mean_interband_ε2_from_800_to_2500_nm": 35}, "structure": {"cell": {"a": 4.388, "b": 17.508, "c": 8.641}, "sites": [["Ca", "4a", 0, 0, 0], ["Ca", "4c", 0, 0.1966, 0.25], ["Ga", "4c", 0, 0.4258, 0.25], ["Ga", "8f", 0, 0.1906, 0.6047], ["Ga", "8f", 0, 0.3553, 0.5068], ["Ge", "4c", 0, 0.5672, 0.25]], "relaxed_in": "r²SCAN", "starting_structure": "a calculated one from the Alexandria database"}, "ground_state": {"method": "r²SCAN", "program": "dft", "energy_above_hull_meV_per_atom": 41, "magnetic_order": "none"}, "notes_on_the_results": {"notes": ["The free electrons' plasma energy is 3.05 eV (3.5 along a, 2.7 along b and 2.9 along c). The plasmon is given for light polarised along a, where the crystal conducts best. That polarisation's ε₁ first rises through zero at 1.20 eV, but with an ε₂ of 21 that is too damped to count as a plasmon. The lowest zero that is sharp, or has little loss, is the plasmon at 13.41 eV.", "For light polarised along a, the ε₂ of the transitions between bands is already over 1 at 0.3 eV, the lowest energy that is looked at, so no onset is given. A clear window, in which it stays under 1 just above the plasmon, is looked for only where the plasmon lies under 5 eV.", "At 633 nm, by axis, ε is 6.5 + 19i along a, −7.4 + 36i along b and 11 + 36i along c. Depending on the polarisation, it reflects 48% along a, 66% along b and 59% along c, a contrast of 18 points.", "The absorption of a small sphere of it in water has no strong, clear peak between 0.5 and 5 eV, but rises to 80 μm² per μm³ by 5 eV. The sphere's plasmon needs ε₁ near −3.5 and a small ε₂.", "From 1.77 eV to 2.68 eV, ε₁ is negative for one polarisation and positive for another, and that is the widest of several such stretches. But to count as hyperbolic it has to be larger in size than ε₂ in both, and no such range is 0.05 eV wide. Within that stretch it comes nearest at 2.26 eV, where ε is 5.9 + 22i along a, −7.8 + 29i along b and −0.74 + 35i along c."]}, "run_times": {"this_property": ["r²SCAN single point with independent-particle optics (16 atoms, 192 k-points, 96-point k-mesh for the optics, 216 bands, k·p interpolation between the k-points): 64 s on 16 vCPUs (AMD EPYC)."]}}